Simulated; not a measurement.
{"formula": "NbPd7", "space_group": "I4/mmm", "property": "Bader charges", "method": {"name": "r²SCAN, with Bader's analysis of the density", "program": "our DFT code", "known_error": "In our tests on over 100 crystals, our DFT code's and VASP's mean charges of an element differed by 0.01 e in the median, and by about 0.3 e at most, in perchlorates, where our DFT code's match a calculation with all the electrons."}, "notes": ["Sites are numbered by element in the order of the structure's list, and are given only where an element's atoms differ by 0.05 e or more.", "A Bader charge is not an oxidation state: in a salt it's usually smaller, and in an alloy it also counts how the atoms share the space.", "Our own script averages the atoms' charges, and gives any maximum of the density on a bond between two like atoms of a non-metal or metalloid to those atoms.", "Electrons between the atoms, as in an electride, count as an atom's unless the density has a maximum there."], "structure": {"cell": {"a": 3.952, "c": 15.49}, "sites": [["Nb", "2a", 0, 0, 0], ["Pd", "2b", 0, 0, 0.5], ["Pd", "4e", 0, 0, 0.2516], ["Pd", "8g", 0, 0.5, 0.1213]], "relaxed_in": "r²SCAN", "starting_structure": "a calculated one from the Alexandria database"}, "values": {"mean_charges_e": {"Nb": 1.58, "Pd": -0.23}, "charges_of_unlike_sites_e": {"Pd1": -0.39, "Pd2": -0.08, "Pd3": -0.26}, "mean_basin_volumes_Å3": {"Nb": 12.4, "Pd": 15.5}}, "ground_state": {"method": "r²SCAN", "program": "our DFT code", "energy_above_hull_meV_per_atom": 22, "magnetic_order": "none"}, "run_times": {"this_property": ["Our DFT code, r²SCAN single point with Bader charges (8 atoms, 800 k-points): 26 s on 4 vCPUs (AMD EPYC)."]}}